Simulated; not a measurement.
{"formula": "EuMn2GeN", "space_group": "Cmcm", "property": "orbital make-up of the electronic states", "method": {"name": "r²SCAN, with Löwdin's projections of the states", "program": "our DFT code", "known_error": "In our tests on 61 crystals, our DFT code and VASP agreed within 0.05 eV on a centre and 1 point on a share nine times in ten, but another choice of orbitals often changes a share by 10 to 60% of itself, and typically moves a centre by 0.1 eV, or by 0.3 for an early metal's d and 0.7 for a metal's p."}, "notes": ["Our DFT code projects the states on free atoms' orbitals, made orthogonal by Löwdin's method, and our own script averages over energy, so counts and shares are approximate.", "A shell's centre is the mean energy of the middle 80% of its filled states, over all its element's atoms, and its marks are the means around their 10% and 90% points. Its count includes its share of the bonds, so a formally empty shell has one too.", "What a shell has below the lowest energy that is counted, as in the 2s bands of N, O and F, is left out, so its count can be short.", "Energies are from the Fermi level, and states are counted down to −12 eV, or −17 for Ge 4s. A shell may have gaps between its marks, so its centre is a mean and needn't be a level. Weight in a distant band can pull a mark far out, and the centre too.", "Densities of states are of both spins, and are converged to about 5%, except beside narrow peaks and in dips. Those at the Fermi level are averaged over about 0.1 eV, so beside a steep edge they take in its tail.", "The rest of the states lies in shells that aren't named, such as most elements' outer s, or in no orbital, as between the atoms. Most metals' empty p shells aren't projected on, so their neighbours' counts and shares take in part of that weight.", "The d shell of Eu is wide enough to take in part of the neighbours' states, so its weight in the filled states and at the Fermi level can be too high.", "These states are calculated without spin–orbit coupling, which would split Eu 4f.", "The remaining notes are on the crystal's structure and ground state.", "r²SCAN puts Eu's filled 4f levels too high, which narrows the gap of a compound of divalent Eu or closes it, and its volume can be 5% too small. It also binds trivalent Eu too weakly, by about 0.6 eV for each Eu atom beyond its usual error, in our test against measurement.", "r²SCAN can give a metal moments that are too large, or that the real one lacks, and can choose the wrong order.", "r²SCAN's large moments on Mn made several metals' volumes over 5% too large in our tests."], "caution": "The crystal's structure or ground state is in some doubt; see the notes after the results.", "structure": {"cell": {"a": 3.741, "b": 11.432, "c": 7.456}, "sites": [["Eu", "4c", 0, 0.46, 0.25], ["Mn", "8f", 0, 0.1612, 0.0509], ["Ge", "4c", 0, 0.7342, 0.25], ["N", "4a", 0, 0, 0]], "relaxed_in": "r²SCAN", "starting_structure": "a guess, made by putting other elements into another crystal's structure, and relaxing or resizing it with learned potentials"}, "values": {"filled_shells": {"Eu 5d": {"electrons_per_atom": 1.7, "centre_eV": -3.0, "lower_mark_eV": -7.7, "upper_mark_eV": -0.7}, "Eu 4f": {"electrons_per_atom": 6.7, "centre_eV": -0.38, "lower_mark_eV": -0.7, "upper_mark_eV": -0.2}, "Mn 3d": {"electrons_per_atom": 5.5, "centre_eV": -2.85, "lower_mark_eV": -4.6, "upper_mark_eV": -0.9}, "Ge 4s": {"electrons_per_atom": 1.4, "centre_eV": -9.12, "lower_mark_eV": -9.9, "upper_mark_eV": -5.4}, "Ge 4p": {"electrons_per_atom": 3.3, "centre_eV": -2.93, "lower_mark_eV": -5.0, "upper_mark_eV": -0.8}, "N 2p": {"electrons_per_atom": 4.2, "centre_eV": -3.62, "lower_mark_eV": -5.2, "upper_mark_eV": -1.5}}, "states_at_the_fermi_level_per_eV_per_atom": 0.57, "mean_states_per_eV_per_atom_in_ranges_from_the_fermi_level": {"−1.5 to 0 eV": 1.39, "−0.3 to 0 eV": 1.81, "0 to 0.3 eV": 0.42, "0 to 1.5 eV": 0.44}, "shares_at_the_fermi_level_percent": {"Eu 4f": 62, "Mn 3d": 20, "Ge 4p": 7, "N 2p": 4, "Eu 5d": 4, "Ge 4s": 1, "the rest": 2}, "states_at_the_fermi_level_per_eV_per_atom_of_its_element": {"Eu 5d": 0.1, "Eu 4f": 1.76, "Mn 3d": 0.28, "Ge 4s": 0.021, "Ge 4p": 0.19, "N 2p": 0.12}}, "ground_state": {"method": "r²SCAN", "program": "our DFT code", "energy_above_hull_meV_per_atom": 0, "magnetic_order": "ferrimagnetic"}, "notes_on_the_results": {"notes": ["Within 1.5 eV of the Fermi level the density of states, per eV and atom and averaged over about 0.1 eV, is highest (3.53) at −0.40 eV. It stays above half of that from −0.58 to −0.18 eV. Within 1.5 eV of the Fermi level it is lowest (0.29) at +0.40 eV.", "The remaining notes are on the crystal's structure and ground state.", "In its magnetic order, a distortion shifts atoms by up to 0.03 Å, which is averaged out in the structure that is given."]}, "run_times": {"this_property": ["Our DFT code, r²SCAN single point with density of states (10 atoms, 500 k-points, 3,249-point k-mesh for the density of states, spin-polarised): 4.0 min on 16 vCPUs (Intel Xeon)."]}}